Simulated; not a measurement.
{"formula": "YF3", "space_group": "Pm-3m", "property": "electronic permittivity and Born charges", "method": {"name": "HSE06 perturbation theory, with the ions held, on the structure from r²SCAN", "program": "dft", "known_error": "In our tests of HSE06 on 19 crystals without moments, the electronic permittivity was typically 2% from the measured one, and at worst 35% too low."}, "notes": ["The indices and the reflectance, at normal incidence, hold well below the gap and above the vibrations, and the polarisability is by Clausius and Mossotti's relation.", "Tensors have x along a and y in the plane of a and b, and a Born tensor is that of the atom at its site's listed position, with a row for each direction of the field.", "The structure's stability wasn't tested in HSE06.", "The remaining notes are on the crystal's structure and ground state.", "A real form can lie above another if it is made at high pressure or temperature. DFT can also misrank two forms, as r²SCAN puts rutile above anatase, and hcp Co above bcc.", "The gap of a halide in r²SCAN is typically 25 to 35% too narrow, by our tests."], "structure": {"cell": {"a": 4.352}, "sites": [["Y", "1a", 0, 0, 0], ["F", "3d", 0.5, 0, 0]], "relaxed_in": "r²SCAN", "starting_structure": "a calculated one from the Alexandria database"}, "values": {"electronic_permittivity": 1.83, "refractive_index": 1.35, "principal_refractive_indices": [1.354, 1.354, 1.354], "birefringence": 0.0, "reflectance_below_the_gap": 0.023, "electronic_polarisability_Å3_per_formula_unit": 4.28, "electronic_permittivity_tensor": [[1.83, 0, 0], [0, 1.83, 0], [0, 0, 1.83]], "born_charges_e": [{"site": "Y", "mean": 3.67}, {"site": "F", "mean": -1.22, "tensor": [[-2.32, 0, 0], [0, -0.67, 0], [0, 0, -0.67]]}]}, "measured": ["Measured on YF3 (Pnma): electronic permittivity 2.397 (along b, 295 K, polarized infrared reflectance).", "Measured on YF3 (Pnma): electronic permittivity 2.289 (along a, 295 K, polarized infrared reflectance).", "Measured on YF3 (Pnma): refractive index 1.46 (at 2500 nm)."], "ground_state": {"method": "r²SCAN", "program": "dft", "energy_above_hull_meV_per_atom": 111, "magnetic_order": "none"}, "notes_on_the_results": {"notes": ["The remaining notes are on the crystal's structure and ground state.", "The crystal lies 111 meV per atom above another structure of this formula, a measured one (COD 4124705) in space group Pnma."]}, "run_times": {"this_property": ["HSE06 single point (4 atoms, 32 k-points): 14 s on 16 vCPUs (AMD EPYC).", "HSE06 DFPT permittivity and Born charges with their ground state (4 atoms, 32 k-points, further k-points of its own for the field's response): 9 s on 16 vCPUs (AMD EPYC).", "Together these used 6.1 vCPU-minutes."]}}